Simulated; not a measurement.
{"formula": "SrFeZr2N4", "space_group": "Cmcm", "property": "magnetic moments under pressure", "method": {"name": "r²SCAN, from cells of slightly less and more volume with the shape and atoms relaxed, at 0 K", "program": "dft", "known_error": "In our tests of r²SCAN on three strongly magnetic metals, the net moment's fall with pressure was within 12% of the measured one in two of them, but three times too small in YFe₂, and in 29 crystals whose d ln m/d ln V was 1 or more, another meta-GGA found no magnetic order in half, and typically differed by a factor of two in the rest."}, "notes": ["The remaining notes are on the crystal's structure and ground state.", "r²SCAN can give a metal moments that are too large, or that the real one lacks, and can choose the wrong order."], "caution": "The crystal's structure or ground state is in some doubt; see the notes after the results.", "values": {"log_moment_slope_with_log_volume": 0.6, "hydrostatic_bulk_modulus_GPa": 171}, "structure": {"cell": {"a": 3.296, "b": 11.263, "c": 11.265}, "sites": [["Sr", "4c", 0, 0.0992, 0.25], ["Fe", "4c", 0, 0.8304, 0.25], ["Zr", "8f", 0, 0.3677, 0.0476], ["N", "4a", 0, 0, 0], ["N", "4c", 0, 0.4213, 0.25], ["N", "8f", 0, 0.2624, 0.609]], "relaxed_in": "r²SCAN", "starting_structure": "a calculated one from the Alexandria database"}, "ground_state": {"method": "r²SCAN", "program": "dft", "energy_above_hull_meV_per_atom": 0, "magnetic_order": "antiferromagnetic"}, "notes_on_the_results": {"notes": ["With 2% less and more volume (steps of 0.02 in ln V), and the shape and atoms relaxed, in the same magnetic order, the pressure changes by +3.58 and −3.26 GPa, which is a bulk modulus of 171 GPa. Each 1% of volume changes a by 0.35%, b by 0.30% and c by 0.35%.", "The integral of the spin density's size, which is 0.47 μB per atom, changes by −1.26% when squeezed and by +1.16% when stretched, so d ln m/d ln V is 0.60.", "The remaining notes are on the crystal's structure and ground state.", "In its magnetic order, a distortion strains the crystal by up to 0.3% and shifts atoms by up to 0.04 Å, which is averaged out in the structure that is given.", "Without a U, r²SCAN may turn an insulating nitride with moments into a metal: in our tests HSE06 opened a gap of over 0.3 eV in 12 of 40 such metals."]}, "run_times": {"this_property": ["r²SCAN relaxation in a fixed cell, 7 runs (32 atoms, 240 k-points, spin-polarised): from 1.8 min (2 steps) to 5.4 min (5 steps) on 16 vCPUs (Intel Xeon), summing to 28 min."]}}